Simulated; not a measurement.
{"fragment": "Ru", "formula": "Ru", "covered_by": "Si*, 16 in the cell, or 15.7 a nm²", "face": "Ru(0001)", "about": "Part of a network of reactions for the thermal atomic layer deposition of Ru on itself. The slab was cut from the crystal at rev-vdW-DF2's lattice (a = 2.711, c = 4.276 Å), and is 6.4 Å thick, with its lowest 50% of atoms held. In rev-vdW-DF2's tests of this slab with Cl, CO and an adatom, a finer k-mesh than the energies' moved an energy of adsorption by up to 0.01 eV (0.5%), a wider cell (where the site was the same) by 0.01 eV (0.6%), and more held layers by 0.07 eV (3.3%), where the percentages are of those energies' mean size.", "method": "Plane-wave PAW DFT in our DFT code. rev-vdW-DF2 made the structures and vibrations, from starts that learned potentials proposed, and r²SCAN+rVV10, optB88-vdW and RPBE are single points on those structures. optB88-vdW is close kin to rev-vdW-DF2, so their agreement shows little. RPBE has no dispersion, so it binds large fragments too weakly, to the slab and to each other. A star marks what is adsorbed. Energies are electronic, with no zero-point energy unless they say so. PET-MAD ran with D3 dispersion. The slab is Ru64, with its lowest 32 atoms held, in a cell of 1.02 nm² by 22.5 Å, with a dipole correction. Its k-mesh is 2×2 shifted for structures and 3×3 shifted for energies, which are extrapolated from a Gaussian smearing of 0.2 eV. Each energy had a search for lower electronic states. rev-vdW-DF2's also tested for a magnet, and the other methods have spin only where it found one. In a bond or a structure the slab's atoms are marked (s) and the layer's (l), and z is from the slab's highest atom under the layer alone. Atoms count as bonded within 1.22 times the sum of their covalent radii plus 0.1 Å, and hollows of different stacking aren't told apart. Wavenumbers are with the slab held still, so by the reduced mass the stretch of a bond to one of its atoms is too low, by up to about half where that atom is much the lighter. The layer is held still too, so the stretch of a heavy atom's bond to one of its light atoms can be several times too low. The layer serves as the surface. Its atoms stay near their places in the lowest arrangement found in which all touch the slab, and none of the slab's moves by over about 1.8 Å. Each energy is taken against that layer alone. Whatever the equation names is added to the whole layer. Whether such a layer would form, or last at a process's temperature, isn't tested here.", "the_layer_alone_in_rev-vdW-DF2": {"copies_by_their_bonds": {"Si to 3 Ru": 16}, "contacts_of_bonding_length_between_copies": {"Si–Si": 48}}, "known_errors": ["Against 9 binding energies of H, O and small molecules on Ru, Rh and Ir, derived from measurements, the mean absolute error was 0.33 eV (29% of the mean size) in rev-vdW-DF2, 0.49 (43%) in r²SCAN+rVV10, 0.33 (29%) in optB88-vdW and 0.29 (25%) in RPBE. In rev-vdW-DF2, all of them were too strong. RPBE's error is mostly that of NH₃ and two alkanes, which it binds too weakly or not at all. In rev-vdW-DF2, 7 differences between them of over 0.2 eV (0.61 on average) were 25% off, and 100% had the right sign. So rev-vdW-DF2 missed our pass mark (0.2 eV and 25%, with differences under 50% off and 85% right in sign). Trends between faces are barely tested. No measured case had a halogen, a precursor or a large ligand, or was on Mo or a compound.", "That check is of clean faces. Among spectators only two values were checked, water's binding among O on Ru and CO's barrier to burning among O on Rh (with 0.44 of a layer, against the measured 0.5), and the mean absolute error was 0.18 eV (20% of the mean size) in rev-vdW-DF2, 0.33 (37%) in r²SCAN+rVV10, 0.18 (21%) in optB88-vdW and 0.27 (30%) in RPBE. These are too few for a pass.", "A lower arrangement may exist. A fragment that is no step's reactant has seldom had such a start.", "Of 161 random states and tops on covered faces, a search twice as long from another seed found one lower by over 0.1 eV for 29 (18%), by 1.12 eV at most, and only a higher one for 25. It found one for 1 of the 2 that had none.", "In 14 random cases with no spin in the narrower cells, VASP's r²SCAN+rVV10 gave the saddles' heights over their two ends within 0.008 eV of this program's on average (1.0% of their mean size), and 0.04 eV at worst."], "search": "The learned potential PET-MAD relaxed 32 starts. Another learned potential relaxed the lowest again, with more starts. DFT relaxed 2 of the proposed structures.", "reaction": "Ru(solid) → Ru*", "its_energy_eV": {"covered": {"rev-vdW-DF2": 0.43, "r²SCAN+rVV10": 0.0, "optB88-vdW": 0.39, "RPBE": 0.16, "range": "0.43 eV, 176% of their mean size (0.43 eV without RPBE)", "signs": "too near zero to tell"}, "clean": {"rev-vdW-DF2": 1.34, "r²SCAN+rVV10": 1.37, "optB88-vdW": 1.26, "RPBE": 1.24}}, "rise_from_the_clean_face_eV": {"rev-vdW-DF2": -0.91, "r²SCAN+rVV10": -1.37, "optB88-vdW": -0.87, "RPBE": -1.07, "range": "0.50 eV, 47% of their mean size (0.50 eV without RPBE)", "signs": "agree"}, "in_rev-vdW-DF2": {"bonded": "Ru to 3 Si", "bonded_on_the_clean_face": "Ru to 3 Ru", "bonds_to_the_slab_Å": {"Ru1–Si(l)": [2.25, 2.25, 2.25]}, "bader_charge_e": -1.0, "work_function_eV": {"the_layer_alone": 5.33, "with_it": 4.84}, "wavenumbers_cm-1": "167 170 200", "structure_Å": "Ru1 0.00 0.00 3.25; Si(l) -1.58 0.91 1.94; Si(l) 1.58 0.93 1.95; Si(l) -0.01 -1.84 1.95"}, "doubts": ["Some of these results are doubtful; see the notes after them."], "notes_on_the_results": {"doubts": ["The layer itself may not last. In rev-vdW-DF2 a structure of it in which a copy rose out of contact with the slab lay 0.62 eV lower, and was set aside."]}, "run_times": ["a search for a fragment's layers with the learned potential PET-MAD (86 atoms): 1,168 s on 16 vCPUs (AMD EPYC).", "anneals by molecular dynamics, and relaxations with a learned potential, and not DFT (80 atoms): 99 s on one shared H100.", "relaxations with a learned potential, and not DFT, 2 runs (80 to 81 atoms): 1 to 4 s each on one shared H100.", "rev-vdW-DF2 relaxation of a slab in our DFT code, 7 runs (80 to 81 atoms): 40 to 128 s each on 16 vCPUs (AMD EPYC, Intel Xeon).", "rev-vdW-DF2 single point on a slab in our DFT code, with a search for lower electronic states, 3 runs (80 to 81 atoms): 19 to 311 s each on 16 vCPUs (AMD EPYC).", "a search for a fragment's poses with the learned potential PET-MAD (81 atoms): 121 s on 16 vCPUs (Intel Xeon).", "r²SCAN+rVV10 single point on a slab in our DFT code, with a search for lower electronic states, 2 runs (80 to 81 atoms): 103 to 157 s each on 16 vCPUs (AMD EPYC).", "optB88-vdW single point on a slab in our DFT code, with a search for lower electronic states, 2 runs (80 to 81 atoms): 30 to 47 s each on 16 vCPUs (AMD EPYC).", "RPBE single point on a slab in our DFT code, with a search for lower electronic states, 2 runs (80 to 81 atoms): 25 to 105 s each on 16 vCPUs (AMD EPYC, Intel Xeon).", "rev-vdW-DF2 force constants of an adsorbate by finite differences in our DFT code (81 atoms): 101 s on 16 vCPUs (AMD EPYC)."]}